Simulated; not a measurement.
{"conductor": "Al3Sc (L12)", "boundary": "Σ3 (112)[1-10] symmetric tilt boundary", "disorientation_deg": 60.0, "guest": "O as an interstitial", "series": ["The resistance that guests add to the Σ3 (112)[1-10] symmetric tilt boundary of Al3Sc (L12)", "The resistance that O adds to conductors' grain boundaries"], "method": "Landauer transmission at zero bias between two semi-infinite perfect crystals, from plane-wave PAW DFT in our DFT code, in r²SCAN, PBEsol and LAK (the meta-GGA of Lebeda, Aschebrock and Kümmel), all on one structure. The junction's potential comes from a slab of 237 atoms, with about 15 Å or more of each crystal, k-points that span 38 Å or more, a Gaussian smearing of 0.1 eV and no search for lower electronic states. Each crystal's potential comes from a bulk run of its own. The plane waves fade out smoothly around 540 eV in r²SCAN, 510 eV in PBEsol and 570 eV in LAK. The conductance per area, G, is averaged over the electrons' energies at 300 K, with the atoms at rest, and is summed over 467 inequivalent k-points in r²SCAN, which the program refined. With G₁ and G₂ the perfect crystals' ballistic conductances, the specific resistance is 1/G − (1/G₁ + 1/G₂)/2, a formula that takes the arriving electrons' directions to be randomised. 1 fΩ m² is 10⁻¹⁵ Ω m². Those sizes and methods are of the cell with 1.22 guests per nm². The clean boundary has the same cutoffs, in its own repeat.", "structure_found_by": "The clean boundary is flat, ordered and at 0 K. 9,263 trials on interatomic potentials, ranked by the learned potential PET-MAD, proposed its forms, at the crystal's own composition. r²SCAN relaxed the best in a periodic bicrystal, whose boundaries are about 13 Å apart, and this is the lowest that ended soundly, or the simplest that ties with it. It was then set between two perfect crystals at r²SCAN's lattice, which were held at the offset of that bicrystal's grains, and r²SCAN relaxed the 19 Å between them again, in a slab with about 7 Å or more of each. At 0.61 guests per nm², a learned potential proposed the guest's sites, r²SCAN relaxed 6 of them, and the lowest sound one was taken. Each denser cell starts from that site in a smaller repeat, with no new search, so it needn't be the lowest form at its coverage, and whether it would form wasn't calculated. Every cell was relaxed as a bicrystal with guests at one of its two boundaries, whose grains could part and slide, and then between perfect crystals as the clean one was. The guests are an ordered array, and not a random one. The dilute guest had no moment over 0.1 μB, so no cell has spin.", "tests": "On 15 ordered grain boundaries in 11 conductors, 25 Å of each crystal in the slab changed the resistance by at most 0.5%. Relaxing a region about 10 Å thicker around each of those boundaries changed its resistance by at most 2%. As a second code, SIESTA with TBtrans repeated 200 of our smaller ordered boundaries in PBEsol, on the same structures and by the same formula. Of those, 95 had a guest, and 183 were drawn at random. It gave no result on 2 more. Our DFT code's whole resistance differed from SIESTA's by a median 1.3%, and by at most 20%. In seven null tests, in which the guest was the host's own atom in a shaken supercell, the resistance came within 1.5% of the clean boundary's, and our margin for a real change is twice that. Without the refined run, what the guests add in the main method moved by a median 0.2% of the clean boundary's resistance, and by at most 3%, in 51 cells of 19 cases. A null test at copper's coherent twin was then 3.6% off, so without that run the margin is 7% at a boundary that reflects under a tenth.", "lab_check": "We found no usable measurement of what a known amount of an impurity adds to a boundary's resistance. On elemental metals' clean boundaries this method missed its lab check, as in earlier studies, since real polycrystals resisted up to several times as much.", "the_dilute_site": {"about": "In r²SCAN, PBEsol and RPBE, on r²SCAN's structures, scaled to each method's lattice, at a fixed length and at 0 K. A negative energy favours the boundary over the guest's lowest such site in the bulk. In 20 tests, twice the area moved such an energy by about 0.04 eV on average (3 to 6% of the mean size), and by 0.2 eV at most. The lab check above isn't of these energies.", "sort": "an added atom", "distance_from_the_boundary's_plane_A": 0.51, "segregation_energy_eV": {"r²SCAN": -1.22, "PBEsol": -1.11, "RPBE": -1.03}}, "by_coverage": [{"guests_per_nm2": 0.61, "guests'_spacing_along_their_rows_and_between_those_A": [13.6, 12.1], "doubts": ["Some of these results are doubtful; see the notes after them."], "results": {"r²SCAN": {"specific_resistance_fOhm_m2": 1.77, "conductance_per_fOhm_m2": 0.2817, "perfect_crystal's_ballistic_conductance_per_fOhm_m2": 0.562, "percent_of_channels_reflected": 49.8, "program's_estimate_of_the_k_sum's_error_in_the_conductance_percent": 0.6}, "PBEsol": {"specific_resistance_fOhm_m2": 1.75, "conductance_per_fOhm_m2": 0.284, "perfect_crystal's_ballistic_conductance_per_fOhm_m2": 0.564, "percent_of_channels_reflected": 49.6, "program's_estimate_of_the_k_sum's_error_in_the_conductance_percent": 0.7}, "LAK": {"specific_resistance_fOhm_m2": 1.77, "conductance_per_fOhm_m2": 0.2816, "perfect_crystal's_ballistic_conductance_per_fOhm_m2": 0.561, "percent_of_channels_reflected": 49.8, "program's_estimate_of_the_k_sum's_error_in_the_conductance_percent": 0.6}}, "clean_boundary's_specific_resistance_fOhm_m2": {"r²SCAN": 1.78, "PBEsol": 1.74, "LAK": 1.77}, "added_resistance_fOhm_m2": {"r²SCAN": -0.01, "PBEsol": 0.01, "LAK": -0.01}, "added_as_percent_of_the_clean": {"r²SCAN": 0, "PBEsol": 1, "LAK": 0}, "agreement": "The change is within our margin of 3% in every method.", "in_r²SCAN": {"guest's_neighbours_within_1.25_times_its_shortest_bonds_A": {"Al": [1.82, 1.82], "Sc": [2.08, 2.12]}, "widening_over_the_clean_boundary_A": 0.06, "grains'_slide_from_the_start_A": 0.02, "largest_change_in_a_distance_under_3.5_A_from_the_start_A": 0.02, "guest's_Bader_charge_e": "left out, as the program doubted its basins"}, "notes_on_the_results": {"doubts": ["In r²SCAN and PBEsol and LAK this cell or the clean one lacks the second, refined self-consistent run, so their difference is less sure.", "In the transmission's longer slab r²SCAN leaves a force of 0.10 eV/Å on a relaxed atom."]}}, {"guests_per_nm2": 1.22, "guests'_spacing_along_their_rows_and_between_those_A": [7.1, 11.6], "doubts": ["Some of these results are doubtful; see the notes after them."], "results": {"r²SCAN": {"specific_resistance_fOhm_m2": 1.76, "conductance_per_fOhm_m2": 0.2821, "perfect_crystal's_ballistic_conductance_per_fOhm_m2": 0.562, "percent_of_channels_reflected": 49.8, "program's_estimate_of_the_k_sum's_error_in_the_conductance_percent": 0.7}, "PBEsol": {"specific_resistance_fOhm_m2": 1.76, "conductance_per_fOhm_m2": 0.2833, "perfect_crystal's_ballistic_conductance_per_fOhm_m2": 0.564, "percent_of_channels_reflected": 49.8, "program's_estimate_of_the_k_sum's_error_in_the_conductance_percent": 0.7}, "LAK": {"specific_resistance_fOhm_m2": 1.76, "conductance_per_fOhm_m2": 0.2822, "perfect_crystal's_ballistic_conductance_per_fOhm_m2": 0.561, "percent_of_channels_reflected": 49.7, "program's_estimate_of_the_k_sum's_error_in_the_conductance_percent": 0.7}}, "clean_boundary's_specific_resistance_fOhm_m2": {"r²SCAN": 1.78, "PBEsol": 1.74, "LAK": 1.77}, "added_resistance_fOhm_m2": {"r²SCAN": -0.01, "PBEsol": 0.02, "LAK": -0.01}, "added_as_percent_of_the_clean": {"r²SCAN": -1, "PBEsol": 1, "LAK": -1}, "agreement": "The change is within our margin of 3% in every method.", "in_r²SCAN": {"guest's_neighbours_within_1.25_times_its_shortest_bonds_A": {"Al": [1.82, 1.82], "Sc": [2.08, 2.12]}, "widening_over_the_clean_boundary_A": 0.12, "grains'_slide_from_the_start_A": 0.06, "largest_change_in_a_distance_under_3.5_A_from_the_start_A": 0.15, "guest's_Bader_charge_e": -1.75}, "notes_on_the_results": {"doubts": ["In r²SCAN and PBEsol and LAK this cell or the clean one lacks the second, refined self-consistent run, so their difference is less sure.", "In the transmission's longer slab r²SCAN leaves a force of 0.10 eV/Å on a relaxed atom."]}}], "the_boundary": {"about": "In r²SCAN, for the clean boundary in the periodic bicrystal. A bond joins unlike atoms within 3.61 Å. An atom is disturbed if its neighbours lie, as a root mean square, over a tenth of the shortest bond from their places in either grain.", "lattice_constants_A": [4.087, 4.087, 4.087], "energy_J_m2": 0.94, "excess_volume_A3_per_A2": 0.29, "repeat's_area_A2": 81.8, "the_boundary's_plane_is": "no mirror or glide plane", "disturbed_atoms_per_nm2": 31.8, "net_bonds_missing_per_nm2": 4.9, "shortest_distances_A": {"bicrystal": {"Al–Al": 2.67, "Al–Sc": 2.76, "Sc–Sc": 3.05}, "bulk": {"Al–Al": 2.89, "Al–Sc": 2.89, "Sc–Sc": 4.09}}}, "structure_at_1.22_guests_per_nm2": {"guest's_place_among_the_atoms_between_counted_from_0": 49, "repeat_in_the_plane_A": [[11.5587, 0.0, 0.0], [0.0, 7.0782, 0.0]], "lower_crystal": {"fills_the_heights_below_A": 3.112, "vectors_A": [[5.7793, 0.0, 0.0], [0.0, 7.0782, 0.0], [-2.8897, 2.3594, 1.6684]], "atoms_A": [["Sc", 5.779, 2.25, 6.032], ["Al", 4.334, 2.25, 8.534], ["Al", 7.224, 2.25, 8.534], ["Al", 5.779, 4.61, 7.7]]}, "atoms_between_A": [["Al", 1.449, 2.254, 3.526], ["Al", 4.331, 2.253, 3.527], ["Al", 7.228, 2.254, 3.529], ["Al", 10.11, 2.252, 3.526], ["Al", 0.0, 6.962, 4.37], ["Al", 5.779, 6.964, 4.368], ["Sc", 8.669, 6.964, 4.362], ["Sc", 2.887, 6.962, 4.359], ["Al", 10.114, 4.608, 5.208], ["Al", 1.439, 4.609, 5.206], ["Al", 4.338, 4.608, 5.205], ["Al", 7.219, 4.608, 5.212], ["Al", 8.671, 2.249, 6.023], ["Al", 2.888, 2.245, 6.019], ["Sc", 5.779, 2.246, 6.035], ["Sc", 0.0, 2.247, 6.026], ["Al", 4.333, 6.953, 6.862], ["Al", 1.442, 6.955, 6.869], ["Al", 7.226, 6.952, 6.869], ["Al", 10.113, 6.955, 6.875], ["Sc", 2.898, 4.6, 7.724], ["Al", -0.004, 4.605, 7.728], ["Sc", 8.656, 4.603, 7.747], ["Al", 5.779, 4.597, 7.75], ["Al", 10.118, 2.237, 8.507], ["Al", 1.44, 2.233, 8.507], ["Al", 4.333, 2.222, 8.505], ["Al", 7.221, 2.224, 8.507], ["Sc", 5.779, 6.947, 9.353], ["Al", 2.917, 6.935, 9.379], ["Al", 8.646, 6.95, 9.393], ["Sc", -0.011, 6.95, 9.398], ["Al", 1.464, 4.636, 10.233], ["Al", 10.047, 4.66, 10.306], ["Al", 7.191, 4.646, 10.449], ["Al", 4.334, 4.666, 10.446], ["Sc", 8.674, 2.268, 10.895], ["Sc", 2.891, 2.275, 10.906], ["Al", 5.782, 2.246, 10.951], ["Al", -0.006, 2.29, 10.98], ["Al", 1.533, 0.008, 11.792], ["Al", 9.958, 6.999, 11.928], ["Al", 4.392, 6.96, 11.956], ["Al", 7.207, 6.942, 11.961], ["Sc", 0.009, 4.751, 12.792], ["Al", 7.197, 2.422, 13.231], ["Al", 4.413, 2.417, 13.244], ["Al", 10.097, 2.33, 13.273], ["Al", 1.518, 2.404, 13.287], ["O", 1.425, 6.168, 13.364], ["Sc", 8.657, 4.835, 13.761], ["Al", 5.833, 4.924, 13.776], ["Sc", 2.997, 4.825, 13.833], ["Al", 10.159, 0.047, 14.72], ["Al", 7.234, 0.103, 14.754], ["Al", 4.453, 0.106, 14.771], ["Al", 1.473, 0.137, 14.855], ["Al", 8.705, 2.476, 15.633], ["Al", 2.959, 2.461, 15.642], ["Sc", 0.039, 2.455, 15.649], ["Sc", 5.83, 2.492, 15.671], ["Al", 10.196, 4.844, 16.326], ["Al", 7.279, 4.847, 16.38], ["Al", 4.408, 4.839, 16.407], ["Al", 1.507, 4.79, 16.443], ["Al", 5.835, 0.086, 17.266], ["Al", 0.038, 0.057, 17.26], ["Sc", 8.72, 0.081, 17.279], ["Sc", 2.945, 0.062, 17.285], ["Al", 10.16, 2.438, 18.109], ["Al", 1.492, 2.427, 18.113], ["Al", 7.278, 2.445, 18.117], ["Al", 4.384, 2.442, 18.12], ["Al", 8.72, 4.803, 18.919], ["Al", 2.939, 4.792, 18.933], ["Sc", 5.834, 4.807, 18.924], ["Sc", 0.04, 4.796, 18.931], ["Al", 10.158, 0.077, 19.783], ["Al", 7.274, 0.078, 19.782], ["Al", 4.385, 0.072, 19.784], ["Al", 1.492, 0.069, 19.784], ["Al", 0.047, 2.44, 20.619], ["Al", 5.828, 2.445, 20.622], ["Sc", 2.937, 2.435, 20.607], ["Sc", 8.718, 2.444, 20.607], ["Al", 1.497, 4.799, 21.447], ["Al", 10.158, 4.803, 21.448], ["Al", 7.28, 4.806, 21.444], ["Al", 4.38, 4.801, 21.447], ["Al", 2.938, 0.082, 22.286], ["Al", 8.717, 0.085, 22.286], ["Sc", 5.828, 0.083, 22.282], ["Sc", 0.049, 0.079, 22.28]], "upper_crystal": {"fills_the_heights_above_A": 22.708, "vectors_A": [[-5.7793, 0.0, 0.0], [0.0, -7.0782, 0.0], [2.8897, -2.3594, 1.6684]], "atoms_A": [["Sc", 0.048, 4.808, 18.954], ["Al", 1.493, 4.808, 21.457], ["Al", -1.397, 4.808, 21.457], ["Al", 0.048, 2.449, 20.622]]}}, "run_times": ["r²SCAN relaxation between two leads, in our DFT code (156 atoms): 12 s on one H200.", "r²SCAN relaxation of a bicrystal and its third vector, in our DFT code, 4 runs (120 to 241 atoms): 63 to 618 s each on 32 vCPUs (AMD EPYC 9755, Intel Xeon).", "r²SCAN relaxation between two leads, in our DFT code, 2 runs (157 to 313 atoms): 302 to 400 s each on 32 vCPUs (Intel Xeon).", "r²SCAN transmission in our DFT code (473 atoms): 3,103 s on one H100.", "PBEsol transmission in our DFT code (473 atoms): 2,641 s on one H100.", "LAK transmission in our DFT code, 2 runs (237 to 473 atoms): 311 to 3,550 s each on one H100.", "r²SCAN transmission in our DFT code, 2 runs (236 to 237 atoms): 2,543 to 7,800 s each on 32 vCPUs (AMD EPYC, AMD EPYC 9755).", "PBEsol transmission in our DFT code, 2 runs (236 to 237 atoms): 2,548 to 14,202 s each on 32 vCPUs (Intel Xeon).", "LAK transmission in our DFT code (236 atoms): 2,764 s on 32 vCPUs (AMD EPYC).", "transmission in our DFT code, with no result as it passed its time limit: 36,004 s on 32 vCPUs (Intel Xeon)."]}